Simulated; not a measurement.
{"formula": "CsYbAlTe3", "space_group": "Cmcm", "property": "electric field gradients and quadrupole couplings", "method": {"name": "r²SCAN+rVV10", "program": "dft", "known_error": "In our tests on 74 crystals, 83 quadrupole couplings of various elements lay typically 10% from the measured ones, and within 25% four times in five, though small ones can be far off."}, "notes": ["The gradients are for atoms at rest. Vzz is the tensor's principal value of largest size. A coupling is the size of eQVzz/h, for the isotope's tabulated quadrupole moment Q (Stone, IAEA, INDC(NDS)-0833, 2021). A site's number counts its element's sites in the structure's order.", "Spin–orbit coupling is left out, which can move the gradients at and beside Yb and Te. In our tests it moved some heavy elements' by next to nothing, and Bi's in Bi₂Se₃ by over half.", "The remaining notes are on the crystal's structure and ground state.", "r²SCAN binds trivalent Yb too weakly, by about 0.6 eV for each Yb atom beyond its usual error, and divalent YbCl₂ by 0.4, in our tests against measurement."], "caution": "Some of these results are doubtful; see the notes after them.", "values": {"sites": {"Cs": {"Vzz_1e21_V_per_m2": 3.11, "asymmetry": 0.37, "isotope": "133Cs", "quadrupole_coupling_size_MHz": 0.258, "highest_NQR_line_MHz": 0.055}, "Yb": {"Vzz_1e21_V_per_m2": null}, "Al": {"Vzz_1e21_V_per_m2": -2.02, "asymmetry": 0.75, "Vzz_axis": "along c", "isotope": "27Al", "quadrupole_coupling_size_MHz": 7.16, "highest_NQR_line_MHz": 1.97}, "Te1": {"Vzz_1e21_V_per_m2": 27.2, "asymmetry": 0.8}, "Te2": {"Vzz_1e21_V_per_m2": 30.7, "asymmetry": 0.12}}}, "structure": {"cell": {"a": 4.415, "b": 16.855, "c": 11.81}, "sites": [["Cs", "4c", 0, 0.2594, 0.25], ["Yb", "4a", 0, 0, 0], ["Al", "4c", 0, 0.5428, 0.25], ["Te", "4c", 0, 0.9454, 0.25], ["Te", "8f", 0, 0.3756, 0.5642]], "relaxed_in": "r²SCAN+rVV10", "starting_structure": "a calculated one from the Open Quantum Materials Database"}, "ground_state": {"method": "r²SCAN+rVV10", "program": "dft", "energy_above_hull_meV_per_atom": 29, "magnetic_order": "none"}, "notes_on_the_results": {"notes": ["In 10²¹ V/m², Vzz comes out as −5.41 (asymmetry 0.99) at Yb. That isn't given as a value, since the f shell may be partly filled, and this calculation can't be relied on for which of its orbitals are filled.", "By Löwdin's projections, Al's p orbital along the axis of Vzz holds 0.67 electrons, and the two across it 0.59 each on average. These counts move charge from anions to cations, so they compare only between sites with like neighbours, and to about 0.03 electron. In our tests an imbalance of under 0.2 electron followed the gradient poorly.", "At Cs, Te1 and Te2, a coarser mesh of k-points may change the gradient by up to a quarter, or by 0.04 × 10²¹ V/m² where it is small.", "Where the asymmetry is near 1, Vzz's sign and axis say little.", "The remaining notes are on the crystal's structure and ground state.", "r²SCAN puts ytterbium's filled 4f states too high, which often closes a gap. In that functional the crystal's electrons nearly fill whole bands, so the real one may well be a semiconductor.", "Spin–orbit coupling takes the ground state's density of states at the Fermi level from 0.43 to 1.92 per eV per atom. So large a change may come from a sharp peak, and is then unreliable."]}, "run_times": {"this_property": ["r²SCAN+rVV10 single point with electric field gradients, 2 runs (12 atoms): 62 s (450 k-points) and 64 s (240 k-points) on 16 vCPUs (Intel Xeon).", "r²SCAN+rVV10 single point (12 atoms, 240 k-points): 45 s on 16 vCPUs (Intel Xeon).", "Together these used 46 vCPU-minutes."]}}